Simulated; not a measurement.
{"formula": "Y4NiCu3", "space_group": "Pm", "property": "relaxed structure and formation energy", "method": {"name": "r²SCAN", "program": "dft", "known_error": "On alloys and other crystals with few anions or none in our tests, it missed measured formation enthalpies by 0.05 eV per atom and volumes by 1.5% on average. Its competing phases and elements may have used one too. Put on one zero, their energies agreed within 0.13 meV per atom in nine of ten, but about one magnetic run in fifty ended in another state."}, "notes": ["A learned potential took the relaxation's first steps, and DFT finished it. No distortion of lower symmetry was looked for, except any that an order of spins or orbitals brings, so the crystal may be unstable against one.", "The hull is built from a list of measured and predicted phases of these elements, in the same method. Most of those were relaxed by a learned potential and then loosely by DFT, which in a few left the potential's cell as it was.", "In our tests the cohesive energies of 22 transition metals missed by 0.4 eV per atom on average, and a compound carries its elements' errors in proportion.", "The states at the Fermi level are averaged over about 0.1 eV.", "A label such as Y1 counts that element's sites, in the structure's order.", "The formation energy is relative to hcp Y (ferromagnetic in r²SCAN, unlike the real metal; the moments lower that metal by about 40 meV per Y atom), ferromagnetic fcc Ni and fcc Cu.", "Our list of phases has no other structure of this formula, so none was compared."], "structure": {"cell": {"a": 5.348, "b": 4.411, "c": 7.155, "beta": 90.21}, "sites": [["Y", "1a", 0, 0, 0], ["Y", "1a", 0.2381, 0, 0.509], ["Y", "1b", 0.5024, 0.5, 0.1323], ["Y", "1b", 0.7275, 0.5, 0.6468], ["Ni", "1a", 0.4893, 0, 0.8545], ["Cu", "1a", 0.7485, 0, 0.3548], ["Cu", "1b", 0.2406, 0.5, 0.7885], ["Cu", "1b", 0.9896, 0.5, 0.2938]], "relaxed_in": "r²SCAN", "before_relaxation": {"source": "a guess, made by putting other elements into another crystal's structure, and relaxing or resizing it with learned potentials", "space_group": "Pm", "cell": {"a": 5.464, "b": 4.425, "c": 7, "beta": 90.16}, "sites": [["Y", "1a", 0, 0, 0], ["Y", "1a", 0.2332, 0, 0.5081], ["Y", "1b", 0.5017, 0.5, 0.1307], ["Y", "1b", 0.7223, 0.5, 0.6439], ["Ni", "1a", 0.49, 0, 0.8549], ["Cu", "1a", 0.7435, 0, 0.3559], ["Cu", "1b", 0.2334, 0.5, 0.7851], ["Cu", "1b", 0.9881, 0.5, 0.2899]]}}, "values": {"formation_energy_eV_per_atom": -0.282, "energy_above_hull_meV_per_atom": 0, "cohesive_energy_eV_per_atom": 4.38, "band_gap_eV": 0.0, "states_at_fermi_level_per_eV_per_atom": 0.58, "unenhanced_sommerfeld_coefficient_mJ_per_K2_per_mol_of_atoms": 1.37, "density_g_per_cm3": 5.95, "volume_Å3_per_atom": 21.1, "magnetic_order": "none", "dimensions_of_bonding": 3, "is_polar": true, "nearest_neighbours_Å": {"Cu–Cu": 2.59, "Ni–Cu": 2.62, "Y–Cu": 2.8, "Y–Ni": 2.81}, "neighbours": {"Y1": "2 Ni at 2.82 and 2.92 Å, 5 Cu (1 at 2.88, 2 at 2.97 and 2 at 3.05 Å) and 7 Y at 3.59 to 3.74 Å", "Y2": "1 Ni at 2.81 Å, 6 Cu at 2.84 to 3.00 Å and 8 Y at 3.56 to 3.85 Å", "Y3": "5 Cu at 2.83 to 3.02 Å, 2 Ni at 2.97 Å and 8 Y at 3.59 to 3.87 Å", "Y4": "5 Cu at 2.80 to 3.04 Å, 2 Ni at 2.95 Å and 7 Y (2 at 3.56, 4 at 3.65 and 1 at 3.68 Å)", "Ni": "2 Cu at 2.62 Å and 7 Y at 2.81 to 2.97 Å", "Cu1 and Cu3": "2 Cu at 2.59 Å and 7 Y at 2.84 to 3.05 Å", "Cu2": "2 Ni at 2.62 Å and 7 Y at 2.80 to 2.98 Å"}, "lowest_mixture_of_other_formulas": [{"formula": "YCu", "space_group": "Pnma", "share_of_atoms": 0.75, "formation_energy_eV_per_atom": -0.242, "structure_is_from": "the Materials Project"}, {"formula": "YNi", "space_group": "Pnma", "share_of_atoms": 0.25, "formation_energy_eV_per_atom": -0.374, "structure_is_from": "the Materials Project"}], "energy_above_that_mixture_meV_per_atom": -7}, "notes_on_the_results": {"notes": ["The relaxed crystal is itself among the listed phases, one built by analogy with a form of Nd₄NiCu₃.", "No lower state came from starting with parallel or opposed spins."]}, "run_times": {"relaxation_and_ground_state": ["The learned potential PET-OMat, first guess at the structure, which DFT may not use (8 atoms): 12 s on 4 vCPUs (Intel Xeon).", "r²SCAN single point, 11 runs (8 atoms): from 16 s (180 k-points, light settings) to 53 s (180 k-points, spin-polarised, light settings) on 4 vCPUs (AMD EPYC), summing to 6.4 min.", "r²SCAN single point (8 atoms, 560 k-points): 29 s on 16 vCPUs (AMD EPYC).", "r²SCAN relaxation (8 atoms, 240 k-points, 6 steps): 22 s on 16 vCPUs (AMD EPYC).", "r²SCAN single point with band energies (8 atoms, 280 k-points, bands at 366 k-points): 23 s on 16 vCPUs (AMD EPYC).", "Together these used 46 vCPU-minutes."]}}